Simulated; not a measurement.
{"formula": "MgTe", "space_group": "F-43m", "property": "point defect", "of": {"defect": "N on Te's site"}, "method": {"name": "r²SCAN+rVV10 supercell at one k-point, searched from several starting structures in PBEsol, corrected for its size, and set against HSE06's band edges", "program": "VASP 6.6.1, with our DFT code for the band edges and the permittivity, and pydefect 0.10.1 for the correction", "known_error": "Twenty-four acceptors' levels were 0.26 eV from measured ones on average, and mostly too deep; formation energies were 0.5 eV off for Schottky and Frenkel pairs, nearly all in halides, and a like calculation of neutral oxygen vacancies was 0.8 eV off."}, "notes": ["Charges from +3 to −1 were calculated, in a supercell of 54 atoms whose images lie 13.7 Å apart. There, at one mean-value k-point, away from Γ, VASP relaxed 14 defect structures with PBEsol, and then, with r²SCAN+rVV10, the best at each charge that the defect held. A relaxation stops, often at its first step in the second functional, once it is predicted to gain under 4 meV more in the first or 8 meV in the second, and that gain is counted. One that runs out of steps may have up to 50 meV left. The size correction (after Kumagai and Oba) uses a static permittivity of 7.2.", "The band edges are HSE06's, by our DFT code, 3.3 eV apart. Aligned by the mean electrostatic potential, HSE06's valence-band top lies 0.27 eV below r²SCAN+rVV10's, and its conduction-band bottom 0.02 eV below r²SCAN+rVV10's, whose gap is 3.08 eV with the supercell's settings. These values leave out spin–orbit coupling, which narrows the ground state's gap by 0.26 eV. Unless it is said below, a deep level stays put while those edges move, so its depth changes by that edge's shift.", "Only the nearest neighbours are listed, so longer bonds may be left out.", "The remaining notes are on the crystal's structure and ground state.", "The gap in r²SCAN+rVV10 is typically 20 to 30% too narrow, by our tests.", "With spin–orbit coupling a gap in r²SCAN+rVV10 is usually too narrow, so it needn't be nearer the real one than the gap without."], "caution": "Some of these results are doubtful; see the notes after them.", "structure": {"cell": {"a": 6.441}, "sites": [["Mg", "4a", 0, 0, 0], ["Te", "4c", 0.25, 0.25, 0.25]], "relaxed_in": "r²SCAN+rVV10", "starting_structure": "a calculated one from the Open Quantum Materials Database"}, "values": {"stable_charges": null, "transition_levels": null, "formation_energy_with_fermi_level_at_valence_band_top_eV": null, "formation_energy_with_fermi_level_in_mid_gap_eV": null}, "ground_state": {"method": "r²SCAN+rVV10", "program": "our DFT code", "energy_above_hull_meV_per_atom": 0, "magnetic_order": "none"}, "notes_on_the_results": {"notes": ["The defect's levels aren't settled, since at a charge of +3 the whole cell rearranged. Started from the same rearrangement, the perfect supercell gains nothing that matters in PBEsol, so the rearrangement is the defect's own, and reaches too far for this cell.", "The study goes on without counting those runs of the defect, so none of the numbers below is settled. That leaves no calculated state at a charge of +3, though one there may be stable. It may lie far lower, so any formation energy below may be far too high, and any charge beyond those that were calculated is a guess. As the Fermi level rises through the gap, the defect's charge goes from 0 to −1. (0/−1) lies 0.57 eV above the valence-band top and 2.76 eV below the conduction-band bottom: its hole traps itself on a single Te (one with 4 Mg neighbours), though it is at the point of spreading. That comes from the closed shell's own orbital, counted from the band edge, which avoids the self-interaction that spreads such a carrier. This level moves with that edge, so HSE06's shift is no part of its depth.", "At a charge of −1, it has 4 Mg at 2.06 Å, where Te had 4 Mg at 2.79 Å, and 4 Mg atoms have moved 0.7 Å towards the defect's site. At a charge of 0 the defect has the trapped hole. 45% of its orbital is on one Te, with 25% in all on two more Te, up to 4.6 Å away. The first Te's 4 bonds to Mg, of 2.79 to 2.95 Å, lengthen by between 0.05 and 0.26 Å.", "Formation energy, not settled: 1.59 eV with the Fermi level in mid-gap (2.68 eV at the valence-band top and −0.08 eV at the conduction-band bottom), under the conditions of growth that favour the defect most, with chemical potentials, counted from the elements at 0 K, of −1.03 eV for N and −1.14 eV for Te, in equilibrium with N₂ gas at 1000 K and 1 bar and solid Mg₃N₂ from the Materials Project. Where the energy is below zero, the defect would form until it had moved the Fermi level.", "At a charge of 0 the defect can capture an electron from the conduction-band bottom, which frees 2.76 eV. Its luminescence isn't settled, since its levels aren't, so these numbers are only for information. The atoms then move, by 2.8 amu^½ Å in mass-weighted distance, and give 0.40 eV to phonons, so the emission peaks at 2.36 eV. Of that relaxation, 0.11 eV is the correction for the cell's size, mostly for the ions' polarisation beyond it. The motion and its forces are only those within the cell. By the forces that set off that motion, the phonons' mean energy is 29 meV, and so the Huang–Rhys factor is 14. That makes the band 0.26 eV wide at half its height in the cold, and 0.36 eV at 300 K. The two states' parabolas cross 3.5 eV up, which is the classical barrier to capture without light. Any error in HSE06's gap passes into these energies.", "At a charge of +3 at least one starting structure didn't settle, or rearranged the whole cell, and is left out.", "These further numbers aren't settled. A state at a charge of +3 isn't counted, since the whole cell rearranged. If it is counted, then by r²SCAN+rVV10's own states, at +3, +2, +1, 0 and −1, without the trapped one, the uncounted state at a charge of +3 misses being stable by 0.27 eV."]}, "run_times": {"this_property": ["Our DFT code, r²SCAN single point, 2 runs (2 atoms): 3 s (5×5×5 k-mesh) and 4 s (8×8×8 k-mesh) on 4 vCPUs (Intel Xeon).", "Our DFT code, r²SCAN single point with band energies, 3 runs (2 atoms): from 3 s (5×5×5 k-mesh, bands at 11 k-points) to 6 s (7×7×7 k-mesh, bands at 4 k-points) on 4 vCPUs, summing to 13 s.", "Our DFT code, HSE06 single point (2 atoms, 4×4×4 k-mesh): 6 s on 16 vCPUs (AMD EPYC).", "Our DFT code, r²SCAN DFPT Γ-point phonons, permittivity and Born charges with their ground state (2 atoms, 5×5×5 k-mesh, further k-points of its own for the field's response): 11 s on 4 vCPUs (AMD EPYC).", "pydefect, finite-size charge corrections, 22 runs: 2 to 3 s each on 4 vCPUs, summing to 50 s.", "Its runs, timed or not, include those on the perfect crystal, and any on an element, but not those behind its hull of competing phases."]}}